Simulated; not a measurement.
{"formula": "Co2FeGe", "space_group": "Fm-3m", "property": "a calculation that gave no result", "of": "relaxed structure and ground state", "method": {"name": "r²SCAN-L", "program": "VASP 6.6.1", "in_general": "The crystal is relaxed with density functional theory in VASP, a plane-wave PAW code, using r²SCAN-L, a meta-GGA functional that takes the density's Laplacian in place of the orbitals' kinetic energy, with spin. DFT starts from a learned potential's guess (PET-MAD or PET-OMat) where that lies near the starting structure, and from the starting structure too where the guess goes far. A few collinear magnetic orders are tried wherever a moment survives, and the relaxation keeps the starting symmetry unless such an order lowers it. All this is at 0 K, for perfectly ordered crystals, without zero-point energy, spin–orbit coupling, a Hubbard U or long-range dispersion forces. VASP gives the energies, forces and stresses, and our own optimiser moves the atoms and the cell, with the stress corrected for the finite cutoff. With moments it converges badly in VASP at these settings. In our tests on 16 small magnets a tenth of its runs failed, and only four crystals had a result after four or more hours on 16 CPUs. Four elements that it doesn't take here converged in it to energies that seem too low by over 0.1 eV per atom, and a compound could do the same."}, "notes": ["Its times may leave out other runs that it had begun."], "structure": {"relaxed_in": null, "starting_structure": "a calculated one from the Materials Project", "before_relaxation": {"space_group": "Fm-3m", "cell": {"a": 5.703}, "sites": [["Co", "8c", 0.25, 0.25, 0.25], ["Fe", "4a", 0, 0, 0], ["Ge", "4b", 0.5, 0.5, 0.5]]}}, "notes_on_the_results": {"notes": ["The electrons settled in another state when the bands were calculated."]}, "run_times": {"this_calculation": ["VASP, r²SCAN-L single point, 8 runs (light settings): from 67 s (4 atoms, 8×8×8 k-mesh) to 16 min (8 atoms, 256 k-points, spin-polarised) on 4 vCPUs (AMD EPYC), summing to 61 min.", "VASP, r²SCAN-L single point, 4 runs (spin-polarised): from 4.9 min (8 atoms, 256 k-points, light settings) to 2.6 h (16 atoms, 240 k-points) on 16 vCPUs (AMD EPYC), summing to 3.7 h.", "The learned potential PET-OMat, finite-difference Hessian to precondition DFT's relaxation, 8 runs: from 8 s (4 atoms) to 12 s (8 atoms) on 4 vCPUs, summing to 82 s.", "VASP, r²SCAN-L relaxation, 4 runs (spin-polarised): from 19 min (4 atoms, 432 k-points, 4 steps) to 93 min (4 atoms, 13×13×13 k-mesh, 8 steps) on 16 vCPUs (AMD EPYC), summing to 3.8 h.", "VASP, r²SCAN-L relaxation (16 atoms, 108 k-points, spin-polarised, 6 steps): 1.7 h on 32 vCPUs (AMD EPYC).", "VASP, r²SCAN-L relaxation, with its SCF unconverged, 2 runs (8 atoms, 242 k-points, spin-polarised): 56 to 61 min each on 16 vCPUs (AMD EPYC).", "VASP, r²SCAN-L relaxation, with its SCF unconverged, 4 runs (spin-polarised): from 59 min (8 atoms, 480 k-points) to 3.3 h (16 atoms, 240 k-points) on 32 vCPUs (AMD EPYC), summing to 7.6 h.", "VASP, check of an input that wasn't run, unfinished, 2 runs: 2 s each on 16 vCPUs.", "VASP, check of an input that wasn't run, unfinished, 2 runs: 2 s each on 32 vCPUs (AMD EPYC).", "VASP, r²SCAN-L single point, with its SCF unconverged, 2 runs (8 atoms, 500 k-points, spin-polarised): 64 to 67 min each on 16 vCPUs.", "VASP, r²SCAN-L single point with band energies, 3 runs (4 atoms, 13×13×13 k-mesh, spin-polarised): from 6.9 min (bands at 108 k-points) to 10 min (bands at 114 k-points) on 16 vCPUs (Intel Xeon), summing to 25 min.", "Together these used 498 vCPU-hours."]}}